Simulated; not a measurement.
{"formula": "Nd2V2O4(SeO3)4·H2O", "space_group": "C2/c", "property": "effective masses", "method": {"name": "r²SCAN without spin–orbit coupling or phonons, as the bare bands' conductivity masses, averaged over each edge's carriers at 300 K", "program": "Our DFT code and BoltzTraP2 26.3.1"}, "notes": ["A carrier's mass is the harmonic mean over directions.", "The distance to the next band is the least at one k-point, among the states within 0.1 eV of the edge.", "A density-of-states mass gives the effective density of states at 300 K, and can lie under the conductivity mass where a band isn't parabolic.", "Real 4f levels, which are left out, can lie within the gap, and then take the place of a band edge.", "Values are capped at 50 mₑ. A heavier mass is only rough, and the interpolation's noise can make it far too light.", "Coordinates of k are in the reciprocal axes of the conventional cell.", "The remaining notes are on the crystal's structure and ground state.", "Nd is calculated as trivalent, with its 4f electrons held in the core, so their moment and levels are left out. Its PAW file is pslibrary's, regenerated with an added f projector that was set by agreement with VASP.", "The gap in r²SCAN is usually too narrow, but the 4f levels that are left out, above all Pr's and Tb's, can really lie inside a wide gap, and make the real one narrower still."], "caution": "Some of these results are doubtful; see the notes after them.", "values": {"electron_mass_mₑ": 16, "electron_masses_by_direction_mₑ": {"along c": 5.5, "normal to the bc plane": "over 50", "along b": "over 50"}, "electron_density_of_states_mass_mₑ": 13, "effective_density_of_conduction_states_at_300_K_per_cm3": 1.1e+21, "conduction_bottom_at": "zone-boundary point k = (0.5, 0.5, 0)", "distance_to_the_next_conduction_band_eV": 0.0, "hole_mass_mₑ": 12, "hole_masses_by_direction_mₑ": {"along b": 8.0, "along c": 8.1, "normal to the bc plane": "over 50"}, "hole_density_of_states_mass_mₑ": 7.1, "effective_density_of_valence_states_at_300_K_per_cm3": 4.7e+20, "valence_top_at": "Γ", "distance_to_the_next_valence_band_eV": 0.0}, "structure": {"cell": {"a": 24.962, "b": 6.961, "c": 8.295, "beta": 91.79}, "sites": [["Nd", "8f", 0.2191, 0.0733, 0.2973], ["V", "8f", 0.0502, 0.2792, 0.1948], ["H", "8f", 0.018, 0.1573, 0.8288], ["Se", "8f", 0.1031, 0.0867, 0.5216], ["Se", "8f", 0.1751, 0.4322, 0.9453], ["O", "4e", 0, 0.9248, 0.25], ["O", "8f", 0.0168, 0.2876, 0.3884], ["O", "8f", 0.0753, 0.4862, 0.1734], ["O", "8f", 0.0767, 0.1429, 0.0113], ["O", "8f", 0.1082, 0.1318, 0.3169], ["O", "8f", 0.1685, 0.0349, 0.548], ["O", "8f", 0.1975, 0.3494, 0.1264], ["O", "8f", 0.1974, 0.2711, 0.8083], ["O", "8f", 0.2267, 0.4023, 0.4285]], "relaxed_in": "r²SCAN", "starting_structure": "a measured one from the Crystallography Open Database"}, "ground_state": {"method": "r²SCAN", "program": "our DFT code", "energy_above_hull_meV_per_atom": 0, "magnetic_order_without_4f_moments": "none"}, "notes_on_the_results": {"notes": ["The conduction band comes within 0.02 eV of its bottom at Γ too.", "Electrons, whose edge lies at the zone-boundary point k = (0.5, 0.5, 0): 5.53 mₑ along c, 490 normal to the bc plane and 570 along b, with a harmonic mean of 16.2. Their band comes within 0.02 eV of that edge at Γ, where the gap counts as direct. Their density-of-states mass, with all bands and valleys, is 12.8 mₑ. At the edge's own wavevector, the next band lies 0.25 eV higher. Among the states within 0.1 eV of the edge, that vertical distance falls to zero.", "Holes, whose edge lies at Γ: 8.03 mₑ along b, 8.06 along c and 140 normal to the bc plane, with a harmonic mean of 11.7. Their density-of-states mass, with all bands and valleys, is 7.08 mₑ. At the edge's own wavevector, the next band lies 0.23 eV lower. Among the states within 0.1 eV of the edge, that vertical distance falls to zero.", "A check of the slopes at some points suggests that the interpolation makes the electrons about 8% too light."], "on_the_method": {"known_error": "We have no test on bands as narrow as its electrons' and holes', whose masses depend strongly on the functional, and whose real carriers often hop as small polarons."}}, "run_times": {"this_property": ["Our DFT code, r²SCAN single point with band energies, 6 runs (54 atoms, 15 k-points): from 16 s (bands at 1 k-point) to 3.5 min (bands at 320 k-points) on 16 vCPUs (AMD EPYC), summing to 9.5 min.", "BoltzTraP2, band interpolation and Boltzmann transport (54 atoms, 10 bands, 233 irreducible k-points): 5 s on 4 vCPUs (AMD EPYC).", "Together these used 2.5 vCPU-hours."]}}